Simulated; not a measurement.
{"material": "amorphous Hf₀.₈Sn₀.₂O₂ on 4H-SiC", "family": "amorphous insulators on GaN and silicon carbide", "design": {"channel": "4H-SiC", "host": "Hf", "guest": "Sn", "share": 0.2, "nitrogen": 0}, "what": "one cell of amorphous Hf₀.₈Sn₀.₂O₂", "formula": "Hf28Sn7O70", "method": "Quenched from the melt with the learned potential PET-MAD, which also gave the vibrations, and relaxed with its cell in r²SCAN (our DFT code). The gap with vibrations is from one snapshot, so its difference from the gap at rest is noisy. A gap is at Γ. It passes over one filled level for every 20 anions, and up to as many empty ones that are spread over fewer than ten atoms. The optical permittivity is from r²SCAN in VASP.", "check_against_measurements": {"summary": "Barriers for holes were compared with 18 photoemission values from three groups, mostly of simple oxides on GaN. A change of insulator within one group's values was 0.63 eV off, against 1.03 eV for predicting no change, but among the metal oxides alone it was hardly better than predicting no change. Barriers for electrons failed the same check (1.6 eV off, no better than no change), and oxynitrides, the interface's own dipole and the other properties are unchecked.", "properties": {"barrier for holes": {"bar": "missed, with an error in a change of 0.63 eV, where 0.5 was allowed and predicting no change gives 1.03", "least_change_taken_as_resolved": "0.65 eV"}}, "failed": {"barrier for electrons": "an error in a change of 1.63 eV, against a bar of 0.50 and 1.60 for predicting no change"}}, "known_limit": "Against 12 measured cases on GaN and SiC, ten of this method's conduction edges were within about 0.8 eV, as often high as low. MgO's was about 3 eV too low, and that of an oxide of Al and Ti 1.5 eV too high. So a change in the barrier for electrons between insulators was no better than predicting none.", "caveats": ["By our own rule, a cell is partly crystallised if its cations' strongest Bragg peak is over half a perfect crystal's. Glassy ones have 0.15 to 0.4 of it, and some lie between.", "The hybrid's gaps of these glasses can miss those of real films by about 2 eV either way. Silica's is 9.9 eV against a measured 8.9 (Afanas'ev and Stesmans, 2000), and MgO's barriers on GaN are 2.3 eV for holes and 0.1 for electrons, against a measured 1.2 and 2.8 (Supardan and colleagues, 2019)."], "quench_ps": 13.8, "partly_crystallised": false, "density_g_cm3": 8.207, "optical_permittivity_zz": 3.937, "gap_ev": {"r2scan": 3.703, "hse06": 4.764, "dielectric_dependent_pbe0": 5.554, "dielectric_dependent_pbe0_with_vibrations": 5.48}, "cations": {"Hf": {"anions_around": 6.179, "median_bond_angstrom": 2.109}, "Sn": {"anions_around": 5.714, "median_bond_angstrom": 2.049}}, "largest_force_left_ev_angstrom": 0.031, "structure_from_learned_potential": {"lattice_angstrom": [[11.185, 0.0, 0.0], [0.0, 11.185, 0.0], [0.0, 0.0, 11.185]], "sites_fractional": [["O", 0.9029, 0.9121, 0.9198], ["O", 0.6979, 0.1728, 0.8185], ["O", 0.4699, 0.088, 0.7139], ["O", 0.3015, 0.9059, 0.8273], ["O", 0.9837, 0.3306, 0.2324], ["O", 0.5608, 0.0329, 0.9357], ["O", 0.0672, 0.6546, 0.2863], ["Sn", 0.2205, 0.543, 0.0166], ["Hf", 0.3768, 0.1185, 0.25], ["O", 0.2448, 0.698, 0.127], ["Hf", 0.8178, 0.309, 0.8216], ["O", 0.5484, 0.6039, 0.8687], ["O", 0.8973, 0.1468, 0.9137], ["Sn", 0.3526, 0.7638, 0.5337], ["Sn", 0.6315, 0.72, 0.5435], ["O", 0.7688, 0.2401, 0.3128], ["Hf", 0.1398, 0.6047, 0.7566], ["O", 0.7117, 0.7027, 0.3746], ["O", 0.4976, 0.7394, 0.4245], ["O", 0.0994, 0.4966, 0.6086], ["Hf", 0.8348, 0.418, 0.3124], ["Hf", 0.5152, 0.1938, 0.8556], ["Hf", 0.2251, 0.287, 0.9094], ["O", 0.1548, 0.4575, 0.8691], ["O", 0.5365, 0.7673, 0.1575], ["O", 0.9177, 0.8556, 0.4319], ["Hf", 0.8977, 0.6947, 0.3478], ["O", 0.1024, 0.2019, 0.0058], ["O", 0.7036, 0.8865, 0.0556], ["O", 0.949, 0.5923, 0.7424], ["Hf", 0.6336, 0.7278, 0.9853], ["O", 0.2536, 0.7, 0.4115], ["O", 0.1458, 0.2258, 0.5249], ["O", 0.7798, 0.3668, 0.1341], ["Sn", 0.9234, 0.4619, 0.6083], ["O", 0.7222, 0.4348, 0.9147], ["Hf", 0.8464, 0.5172, 0.0314], ["O", 0.7736, 0.3955, 0.6708], ["O", 0.875, 0.1023, 0.616], ["Hf", 0.9059, 0.9904, 0.297], ["O", 0.2108, 0.7424, 0.6477], ["O", 0.3654, 0.0668, 0.4117], ["O", 0.0651, 0.7607, 0.8284], ["Sn", 0.0352, 0.0282, 0.9753], ["Hf", 0.0613, 0.7414, 0.1282], ["Hf", 0.5364, 0.943, 0.0976], ["Hf", 0.5224, 0.3767, 0.4314], ["O", 0.0962, 0.0482, 0.8094], ["O", 0.8007, 0.6715, 0.9407], ["O", 0.4835, 0.2717, 0.284], ["Sn", 0.1468, 0.8907, 0.7286], ["O", 0.9581, 0.8893, 0.6777], ["Hf", 0.2341, 0.377, 0.5861], ["Hf", 0.0508, 0.1537, 0.6656], ["O", 0.9791, 0.3054, 0.7209], ["O", 0.6371, 0.903, 0.5974], ["O", 0.3894, 0.2983, 0.5374], ["O", 0.223, 0.1962, 0.2393], ["O", 0.1781, 0.0187, 0.6043], ["O", 0.5642, 0.5309, 0.5556], ["O", 0.0229, 0.6038, 0.0286], ["O", 0.7531, 0.1341, 0.0832], ["Hf", 0.3026, 0.8284, 0.9875], ["Hf", 0.8817, 0.7605, 0.7953], ["O", 0.6265, 0.2626, 0.512], ["O", 0.6896, 0.8622, 0.8222], ["O", 0.5596, 0.073, 0.2125], ["O", 0.3576, 0.1812, 0.9333], ["O", 0.0133, 0.0997, 0.3744], ["O", 0.6536, 0.461, 0.3281], ["Hf", 0.8199, 0.9231, 0.5686], ["Sn", 0.7858, 0.1979, 0.4885], ["O", 0.4821, 0.8254, 0.9385], ["O", 0.267, 0.6691, 0.8967], ["O", 0.2235, 0.2507, 0.7291], ["O", 0.1956, 0.458, 0.1649], ["O", 0.9324, 0.3751, 0.9619], ["O", 0.4238, 0.5296, 0.3147], ["Hf", 0.1016, 0.2553, 0.3454], ["O", 0.7728, 0.0287, 0.4167], ["O", 0.56, 0.2795, 0.0265], ["Hf", 0.2377, 0.5587, 0.3057], ["O", 0.966, 0.066, 0.1404], ["Hf", 0.5443, 0.4502, 0.975], ["O", 0.3146, 0.5181, 0.679], ["O", 0.1338, 0.8897, 0.0366], ["O", 0.3592, 0.9677, 0.1224], ["O", 0.7916, 0.7355, 0.6252], ["O", 0.9153, 0.3259, 0.4694], ["Hf", 0.6415, 0.2358, 0.182], ["Hf", 0.4855, 0.531, 0.7155], ["Hf", 0.5677, 0.6318, 0.2763], ["Hf", 0.339, 0.0982, 0.5805], ["O", 0.3604, 0.4307, 0.9818], ["Hf", 0.7535, 0.0204, 0.9304], ["O", 0.5118, 0.3723, 0.8002], ["O", 0.1974, 0.4146, 0.4063], ["O", 0.8511, 0.5738, 0.21], ["O", 0.3927, 0.9219, 0.6008], ["O", 0.9241, 0.8271, 0.2074], ["Hf", 0.5126, 0.9067, 0.7525], ["O", 0.889, 0.5457, 0.4486], ["Hf", 0.917, 0.2397, 0.0833], ["O", 0.6203, 0.5703, 0.0944], ["O", 0.4865, 0.7247, 0.6711]]}, "structure_after_r2scan": {"lattice_angstrom": [[11.237, -0.334, 0.038], [-0.334, 11.06, -0.045], [0.038, -0.045, 11.323]], "sites_fractional": [["O", 0.8963, 0.9137, 0.9081], ["O", 0.6934, 0.1715, 0.8204], ["O", 0.4812, 0.087, 0.714], ["O", 0.3198, 0.9062, 0.8172], ["O", 0.9823, 0.3262, 0.2369], ["O", 0.5536, 0.0296, 0.9424], ["O", 0.0753, 0.6556, 0.2866], ["Sn", 0.2195, 0.548, 0.0135], ["Hf", 0.3747, 0.1145, 0.2473], ["O", 0.249, 0.7077, 0.1177], ["Hf", 0.8131, 0.3126, 0.824], ["O", 0.5485, 0.6037, 0.8693], ["O", 0.8979, 0.1477, 0.9078], ["Sn", 0.3611, 0.7553, 0.5332], ["Sn", 0.6371, 0.7159, 0.5503], ["O", 0.7625, 0.2322, 0.3112], ["Hf", 0.1423, 0.6067, 0.7551], ["O", 0.7215, 0.6982, 0.3862], ["O", 0.5079, 0.7299, 0.4312], ["O", 0.0993, 0.4945, 0.6093], ["Hf", 0.837, 0.414, 0.3159], ["Hf", 0.5106, 0.1874, 0.8646], ["Hf", 0.2231, 0.2914, 0.9069], ["O", 0.149, 0.4608, 0.8703], ["O", 0.5499, 0.7664, 0.1748], ["O", 0.9246, 0.8571, 0.4291], ["Hf", 0.9086, 0.6921, 0.3508], ["O", 0.0975, 0.2095, 0.0085], ["O", 0.7047, 0.8954, 0.0577], ["O", 0.955, 0.5919, 0.7422], ["Hf", 0.6371, 0.7323, 0.9821], ["O", 0.2642, 0.7077, 0.4024], ["O", 0.114, 0.236, 0.5249], ["O", 0.7824, 0.3689, 0.1395], ["Sn", 0.9219, 0.457, 0.6092], ["O", 0.7152, 0.4317, 0.9215], ["Hf", 0.8397, 0.523, 0.0354], ["O", 0.7687, 0.4052, 0.6819], ["O", 0.8684, 0.1021, 0.6091], ["Hf", 0.9012, 0.9851, 0.2894], ["O", 0.2147, 0.7461, 0.6422], ["O", 0.3676, 0.055, 0.4038], ["O", 0.0731, 0.7696, 0.8218], ["Sn", 0.0304, 0.0293, 0.9717], ["Hf", 0.0683, 0.7441, 0.1319], ["Hf", 0.5364, 0.9347, 0.1083], ["Hf", 0.5211, 0.3714, 0.4322], ["O", 0.1072, 0.0509, 0.8135], ["O", 0.8007, 0.6744, 0.9358], ["O", 0.4817, 0.2713, 0.2839], ["Sn", 0.1601, 0.9001, 0.7222], ["O", 0.9722, 0.9017, 0.6714], ["Hf", 0.2277, 0.3756, 0.5841], ["Hf", 0.0457, 0.1542, 0.6714], ["O", 0.9668, 0.3028, 0.719], ["O", 0.6485, 0.8995, 0.6021], ["O", 0.3804, 0.2912, 0.5364], ["O", 0.2267, 0.1959, 0.2436], ["O", 0.1977, 0.0371, 0.6086], ["O", 0.566, 0.5247, 0.5608], ["O", 0.0172, 0.6104, 0.0298], ["O", 0.746, 0.1468, 0.072], ["Hf", 0.3003, 0.8387, 0.9823], ["Hf", 0.8924, 0.7588, 0.7939], ["O", 0.6126, 0.2475, 0.5082], ["O", 0.6722, 0.8597, 0.8309], ["O", 0.5584, 0.0741, 0.2153], ["O", 0.3439, 0.1755, 0.918], ["O", 0.0168, 0.0921, 0.3616], ["O", 0.6563, 0.4531, 0.3317], ["Hf", 0.8308, 0.921, 0.5655], ["Sn", 0.77, 0.1854, 0.4839], ["O", 0.4757, 0.8142, 0.9626], ["O", 0.2649, 0.6741, 0.892], ["O", 0.2032, 0.266, 0.7299], ["O", 0.1944, 0.4652, 0.162], ["O", 0.9248, 0.3822, 0.9634], ["O", 0.4282, 0.5265, 0.3165], ["Hf", 0.1021, 0.254, 0.342], ["O", 0.7717, 0.0165, 0.4123], ["O", 0.5456, 0.2795, 0.0326], ["Hf", 0.2445, 0.5589, 0.3045], ["O", 0.949, 0.0632, 0.1303], ["Hf", 0.5411, 0.4507, 0.9761], ["O", 0.3152, 0.5181, 0.6776], ["O", 0.1313, 0.8973, 0.0337], ["O", 0.3596, 0.9669, 0.1226], ["O", 0.7965, 0.7356, 0.6345], ["O", 0.8931, 0.3252, 0.4727], ["Hf", 0.6387, 0.2402, 0.1807], ["Hf", 0.4851, 0.526, 0.7189], ["Hf", 0.5792, 0.6291, 0.2821], ["Hf", 0.365, 0.0941, 0.5717], ["O", 0.3532, 0.4319, 0.9791], ["Hf", 0.7483, 0.023, 0.9273], ["O", 0.5053, 0.3685, 0.8047], ["O", 0.2008, 0.4164, 0.4049], ["O", 0.8515, 0.5755, 0.2158], ["O", 0.4069, 0.9185, 0.5925], ["O", 0.9308, 0.8228, 0.2076], ["Hf", 0.5101, 0.905, 0.7527], ["O", 0.8997, 0.5448, 0.4514], ["Hf", 0.915, 0.2436, 0.0802], ["O", 0.6264, 0.5711, 0.0938], ["O", 0.4866, 0.7206, 0.6732]]}, "run_times": ["r²SCAN and HSE06 on the channel's crystal in our DFT code (8 atoms): 8 s on 16 vCPUs (Intel Xeon).", "melt, quench and vibrations of the glass with PET-MAD, 6 runs (105 atoms): 1,996 to 2,386 s each on 4 vCPUs (AMD EPYC).", "r²SCAN relaxation of the glass in our DFT code, 6 runs (105 atoms): 234 to 1,373 s each on 16 vCPUs (Intel Xeon).", "levels of the glass in our DFT code, once with HSE06 and twice with dielectric-dependent PBE0, 6 runs (105 atoms): 673 to 1,485 s each on 16 vCPUs (Intel Xeon).", "melt and quench of the insulator on the channel with PET-MAD, 10 runs (270 atoms): 1,132 to 1,553 s each on 16 vCPUs (AMD EPYC, Intel Xeon).", "r²SCAN relaxation of the stack in our DFT code, 10 runs (366 atoms): 255 to 755 s each on 16 vCPUs (Intel Xeon)."]}